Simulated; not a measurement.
{"formula": "C2P4O4S4F4", "space_group": "P2/c", "property": "spin–orbit splittings at the band edges", "method": {"name": "r²SCAN with spin–orbit coupling", "program": "dft", "known_error": "In our tests on 11 semiconductors with no atom heavier than tellurium, r²SCAN's split-off energies were typically 5% under the measured ones (in Carrier and Wei, arXiv:cond-mat/0403409), while its gaps are usually too narrow, and its spin splittings have had only one test against measurement (Sakano et al., arXiv:1205.3005)."}, "notes": ["The bands, and so the gap, were made self-consistent with spin–orbit coupling, with no atom moved.", "The crystal has an inversion, which with time reversal keeps every level twofold, so no band's spins are split.", "Coordinates of k are in the reciprocal axes of the conventional cell.", "The remaining notes are on the crystal's structure and ground state.", "In a crystal of molecules, the gap in r²SCAN+rVV10 was typically 35 to 45% narrower than by G₀W₀ in our tests."], "values": {"r²SCAN_gap_without_the_coupling_eV": 4.23, "r²SCAN_gap_with_the_coupling_eV": 4.23, "valence_top_at": "zone-boundary point k = (0, 0.5, 0)", "conduction_bottom_at": "Γ", "valence_spin_splitting_meV": 0, "valence_spin_splitting_coefficient_α_eV_Å": 0, "conduction_spin_splitting_meV": 0, "conduction_spin_splitting_coefficient_α_eV_Å": 0}, "structure": {"cell": {"a": 8.189, "b": 6.322, "c": 13.625, "beta": 114.84}, "sites": [["C", "4g", 0.2693, 0.2384, 0.3206], ["P", "4g", 0.1279, 0.4138, 0.365], ["P", "4g", 0.1324, 0.0643, 0.2029], ["O", "2e", 0, 0.5192, 0.25], ["O", "2e", 0, 0.9586, 0.25], ["O", "4g", 0.0038, 0.2394, 0.1191], ["S", "4g", 0.2455, 0.398, 0.9794], ["S", "4g", 0.2545, 0.1215, 0.6497], ["F", "4g", 0.3726, 0.1139, 0.4045], ["F", "4g", 0.3767, 0.3621, 0.2919]], "relaxed_in": "r²SCAN+rVV10", "starting_structure": "a measured one from the Crystallography Open Database"}, "ground_state": {"method": "r²SCAN+rVV10", "program": "dft", "energy_above_hull_meV_per_atom": 358, "magnetic_order": "none"}, "notes_on_the_results": {"notes": ["Without the coupling, neither edge is a threefold level that lies clear of the other bands, so no split-off energy is given."]}, "run_times": {"this_property": ["r²SCAN single point (36 atoms, 18 k-points): 33 s on 4 vCPUs (Intel Xeon).", "r²SCAN single point (36 atoms, 60 k-points): 20 s on 16 vCPUs (Intel Xeon).", "r²SCAN single point with band energies, 2 runs (36 atoms, 18 k-points): 13 s (bands at 45 k-points) and 16 s (bands at 10 k-points) on 16 vCPUs.", "r²SCAN+SOC single point with band energies (36 atoms, 18 k-points, with a search for the band edges over many further k-points): 82 s on 16 vCPUs (Intel Xeon).", "Together these used 37 vCPU-minutes."]}}